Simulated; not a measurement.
{"formula": "SrGdCuTe2Se", "space_group": "Cmcm", "property": "refractive index and optical absorption", "method": {"name": "r²SCAN+rVV10 by independent particles, moved to HSE06's gap, without excitons, local fields, phonons or spin–orbit coupling", "program": "dft", "known_error": "We have no test on magnets, and in our tests on 54 other crystals with direct gaps over 1.2 eV, it missed the refractive index measured below the gap by 3% on average."}, "notes": ["In a magnet one shift for all transitions is crude, and those within an ion's own shell, which colour many such crystals, are missing. If p, d or f levels of Te form a band edge, spin–orbit coupling mixes them, which can brighten a weak or forbidden transition, though not one that parity forbids, and can shrink the spread between polarisations. r²SCAN+rVV10 misplaces the f levels of Gd, so the transitions from or to them are unreliable.", "The onsets share the error of HSE06's gap. In our tests on 80 compounds of Cu or Ag, HSE06 missed the measured gap by 0.35 eV on average, and was usually too narrow.", "Coordinates of k are in the reciprocal axes of the conventional cell.", "The remaining notes are on the crystal's structure and ground state.", "Without spin–orbit coupling, a narrow gap in r²SCAN+rVV10 of a compound of Sb, Te, Hg or Tl can be too wide as well as too narrow.", "With spin–orbit coupling a gap in r²SCAN+rVV10 is usually too narrow, so it needn't be nearer the real one than the gap without.", "r²SCAN+rVV10 can choose the wrong magnetic order, or give one to a crystal that really has none."], "caution": "Some of these results are doubtful; see the notes after them.", "values": {"refractive_index_at_long_wavelengths": 2.85, "electronic_permittivity": 8.11, "refractive_index_at_589_nm": 3.22, "refractive_index_at_589_nm_by_polarisation": {"along a": 3.09, "along b": 3.31, "along c": 3.25}, "birefringence_at_long_wavelengths": 0.058, "birefringence_at_589_nm": 0.215, "abbe_number": null, "onset_of_direct_absorption_at_1_per_μm_eV": 1.7, "onset_above_band_gap_eV": 0.46, "onset_of_direct_absorption_at_10_per_μm_eV": 2.61, "direct_absorption_at_589_nm_per_μm": 3.3, "efficiency_of_an_ideal_solar_cell_0.5_μm_thick_by_direct_absorption_percent": 18.9}, "structure": {"cell": {"a": 4.273, "b": 14.283, "c": 10.814}, "sites": [["Sr", "4c", 0, 0.2688, 0.25], ["Gd", "4a", 0, 0, 0], ["Cu", "4c", 0, 0.5259, 0.25], ["Te", "8f", 0, 0.3541, 0.5666], ["Se", "4c", 0, 0.93, 0.25]], "relaxed_in": "r²SCAN+rVV10", "starting_structure": "a calculated one from the Open Quantum Materials Database"}, "ground_state": {"method": "r²SCAN+rVV10", "program": "dft", "energy_above_hull_meV_per_atom": 6, "magnetic_order": "antiferromagnetic", "kind_of_order_is_decided_in_this_method": false}, "notes_on_the_results": {"notes": ["Every transition is moved up by 0.38 eV, which makes the least direct gap 1.65 eV, as in HSE06. The band gap in HSE06 is 1.24 eV, and without phonons nothing is absorbed between the two.", "The transition across r²SCAN+rVV10's least direct gap, at the zone-boundary point k = (0, 1, 0), is weak: its Kane energy 2|p|²/m is 0.03 eV, as a mean over polarisations (0.00 along a, 0.03 along b and 0.07 along c). The first transition at that point whose mean Kane energy is 1 eV or more lies 1.22 eV higher.", "Some polarisation reaches 1 per μm at 1.68 eV, and at 2.14 eV all of them do, a spread of 0.46 eV. By axis, it is first reached at 1.68 eV along a, 1.82 eV along b and 2.14 eV along c.", "Up to 9 eV, the mean ε₂, smoothed by 0.1 eV, has a peak of 10 at 4.2 eV.", "Light of 589 nm lies above the direct gap, so the index there is the real part of a complex one, which we haven't tested and which can change fast with the wavelength. The mean index rises by 0.3942 from 656 to 486 nm, for an Abbe number of 5.6, which doesn't count, since the crystal absorbs at or near those wavelengths.", "Sunlight (AM1.5G) offers 37.9 mA/cm² above the band gap of 1.24 eV, of which a film 500 nm thick on a mirror, with no reflection at its front, absorbs 22.0 by direct transitions. With only the radiative loss of a perfect absorber with that gap, a film's efficiency would be 18.9%. With so indirect a gap a real film also absorbs with a phonon's help, as silicon does, and could be far more efficient.", "Spin–orbit coupling, which is left out, narrows the band gap by an estimated 0.18 eV, and may move the onsets by as much. The absorption at 589 nm could then be much stronger.", "The remaining notes are on the crystal's structure and ground state.", "The magnetic order is undecided, since the lowest states are too close to rank with confidence.", "The gap depends on the order: in r²SCAN+rVV10 and on the same k-points, another state, with a net moment of 7.0 μB per formula unit, has a gap that is 0.18 eV narrower."]}, "run_times": {"this_property": ["HSE06 single point with band energies (12 atoms, 24 k-points, bands at 3 k-points, spin-polarised): 86 s on 16 vCPUs (Intel Xeon).", "PBEsol+U single point (12 atoms, 10 k-points, spin-polarised): 13 s on 4 vCPUs (Intel Xeon).", "HSE06 single point (12 atoms, 24 k-points, spin-polarised): 33 s on 16 vCPUs (Intel Xeon).", "r²SCAN+rVV10 single point with independent-particle optics (12 atoms, 108 k-points, 189 bands, k·p interpolation between the k-points, spin-polarised): 1.8 min on 16 vCPUs (Intel Xeon).", "r²SCAN+rVV10 single point with independent-particle optics (12 atoms, 108 k-points, 1 k-point for the optics, 53 empty bands, spin-polarised): 1.7 min on 16 vCPUs (Intel Xeon).", "Together these used 89 vCPU-minutes."]}}